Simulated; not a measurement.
{"formula": "Ca3Ag2Ge2", "space_group": "Pbcm", "property": "electric field gradients and quadrupole couplings", "method": {"name": "r²SCAN", "program": "dft", "known_error": "In our tests on 74 crystals, 83 quadrupole couplings of various elements lay typically 10% from the measured ones, and within 25% four times in five, though small ones can be far off."}, "notes": ["The gradients are for atoms at rest. Vzz is the tensor's principal value of largest size. A coupling is the size of eQVzz/h, for the isotope's tabulated quadrupole moment Q (Stone, IAEA, INDC(NDS)-0833, 2021). A site's number counts its element's sites in the structure's order."], "caution": "Some of these results are doubtful; see the notes after them.", "values": {"sites": {"Ca1": {"Vzz_1e21_V_per_m2": -1.9, "asymmetry": 0.58, "Vzz_axis": "at 31° to its shortest bond (to Ge)", "isotope": "43Ca", "quadrupole_coupling_size_MHz": 1.88, "highest_NQR_line_MHz": 0.388}, "Ca2": {"Vzz_1e21_V_per_m2": -1.12, "asymmetry": 0.89, "Vzz_axis": "towards a neighbouring Ge", "isotope": "43Ca", "quadrupole_coupling_size_MHz": 1.11, "highest_NQR_line_MHz": 0.217}, "Ag": {"Vzz_1e21_V_per_m2": 19.4, "asymmetry": 0.26}, "Ge1": {"Vzz_1e21_V_per_m2": -3.35, "asymmetry": 0.41, "isotope": "73Ge", "quadrupole_coupling_size_MHz": 15.9, "highest_NQR_line_MHz": 2.61}, "Ge2": {"Vzz_1e21_V_per_m2": -8.75, "asymmetry": 0.36, "isotope": "73Ge", "quadrupole_coupling_size_MHz": 41.5, "highest_NQR_line_MHz": 6.84}}}, "structure": {"cell": {"a": 5.883, "b": 8.013, "c": 13.94}, "sites": [["Ca", "4d", 0.1527, 0.2281, 0.25], ["Ca", "8e", 0.3852, 0.588, 0.1096], ["Ag", "8e", 0.1069, 0.562, 0.5863], ["Ge", "4c", 0.2141, 0.25, 0], ["Ge", "4d", 0.3306, 0.8709, 0.25]], "relaxed_in": "r²SCAN", "starting_structure": "a calculated one from the Alexandria database"}, "ground_state": {"method": "r²SCAN", "program": "dft", "energy_above_hull_meV_per_atom": 26, "magnetic_order": "none"}, "notes_on_the_results": {"notes": ["At Ag, Ge1 and Ge2, a coarser mesh of k-points may change the gradient by up to a quarter, or by 0.04 × 10²¹ V/m² where it is small.", "Where the asymmetry is near 1, Vzz's sign and axis say little."]}, "run_times": {"this_property": ["r²SCAN single point with electric field gradients, 2 runs (28 atoms): 34 s (105 k-points) and 75 s (168 k-points) on 16 vCPUs (Intel Xeon)."]}}